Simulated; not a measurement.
{"material": "amorphous Zr₀.₈Hf₀.₂O₂ on InAs", "family": "amorphous insulators on silicon, germanium and other cubic channels", "design": {"channel": "InAs", "host": "Zr", "guest": "Hf", "share": 0.2, "nitrogen": 0}, "what": "one cell of amorphous Zr₀.₈Hf₀.₂O₂", "formula": "Hf7Zr28O70", "method": "Quenched from the melt with the learned potential PET-MAD, which also gave the vibrations, and relaxed with its cell in r²SCAN (our DFT code). The gap with vibrations is from one snapshot, so its difference from the gap at rest is noisy. A gap is at Γ. It passes over one filled level for every 20 anions, and up to as many empty ones that are spread over fewer than ten atoms. The optical permittivity is from r²SCAN in VASP.", "check_against_measurements": {"summary": "This method failed its check, against internal photoemission from one group on 12 channels and photoemission from seven groups on silicon. Between channels, a change in the insulator's conduction edge over the channel's valence edge was 0.68 eV off (root mean square), where 0.5 was allowed and predicting no change gives 0.70. A change of insulator was 0.69 eV off for electrons, against 0.64, and 0.87 for holes, against 0.92. Without silica, both were about twice as far off as predicting no change. Against internal photoemission, the conduction edges of insulators other than silica lay 0.5 eV too low on silicon, on average, and 0.5 eV too high on germanium. Barriers for holes were 0.7 eV too high on average, and Al₂O₃'s and HfO₂'s on silicon 0.9 to 2.3 eV too high. Nine of the alloy channels weren't compared, SiGe among them. The channel's gap, which the barrier for electrons subtracts, is unchecked, as are the density, the permittivity and the bonds.", "properties": {}}, "caveats": ["By our own rule, a cell is partly crystallised if its cations' strongest Bragg peak is over half a perfect crystal's. Glassy ones have 0.15 to 0.4 of it, and some lie between.", "The hybrid's gaps of these glasses can miss those of real films by about 2 eV either way. Silica's is 9.9 eV against a measured 8.9 (Afanas'ev and Stesmans, 2000)."], "quench_ps": 14.1, "partly_crystallised": false, "density_g_cm3": 6.106, "optical_permittivity_zz": 4.471, "gap_ev": {"r2scan": 4.142, "hse06": 5.205, "dielectric_dependent_pbe0": 5.722, "dielectric_dependent_pbe0_with_vibrations": 5.58}, "cations": {"Hf": {"anions_around": 6.571, "median_bond_angstrom": 2.121}, "Zr": {"anions_around": 6.821, "median_bond_angstrom": 2.139}}, "largest_force_left_ev_angstrom": 0.039, "structure_from_learned_potential": {"lattice_angstrom": [[11.143, 0.0, 0.0], [0.0, 11.143, 0.0], [0.0, 0.0, 11.143]], "sites_fractional": [["O", 0.8216, 0.1848, 0.6283], ["Hf", 0.8849, 0.1241, 0.4754], ["Zr", 0.4344, 0.5747, 0.9788], ["O", 0.3033, 0.104, 0.5174], ["Zr", 0.3134, 0.7638, 0.5203], ["Zr", 0.9731, 0.1701, 0.7454], ["O", 0.1836, 0.9939, 0.9607], ["O", 0.7389, 0.5855, 0.2344], ["O", 0.4479, 0.0089, 0.3214], ["O", 0.1803, 0.6606, 0.3637], ["O", 0.447, 0.4104, 0.4806], ["O", 0.4435, 0.6699, 0.6624], ["O", 0.3179, 0.3196, 0.6568], ["Zr", 0.5426, 0.8481, 0.0284], ["O", 0.6707, 0.2657, 0.0889], ["Zr", 0.5314, 0.8128, 0.7266], ["Hf", 0.1456, 0.5828, 0.8679], ["Zr", 0.0803, 0.3668, 0.2873], ["Hf", 0.3561, 0.0532, 0.9545], ["Zr", 0.596, 0.6931, 0.301], ["O", 0.8348, 0.7261, 0.0407], ["O", 0.0753, 0.1968, 0.912], ["O", 0.7155, 0.3582, 0.2965], ["O", 0.8694, 0.2972, 0.83], ["O", 0.0974, 0.5497, 0.699], ["Zr", 0.6267, 0.4361, 0.1435], ["Zr", 0.3292, 0.2884, 0.1542], ["O", 0.1602, 0.9308, 0.1942], ["O", 0.1381, 0.4055, 0.4621], ["Zr", 0.7869, 0.8006, 0.5216], ["O", 0.5269, 0.0433, 0.0357], ["O", 0.4725, 0.9568, 0.8236], ["O", 0.4201, 0.9005, 0.5988], ["O", 0.1482, 0.4169, 0.9396], ["O", 0.7569, 0.4947, 0.7672], ["Zr", 0.9097, 0.8571, 0.877], ["O", 0.0421, 0.1318, 0.5598], ["Zr", 0.0927, 0.5827, 0.5116], ["Zr", 0.3617, 0.5246, 0.3625], ["O", 0.1208, 0.2633, 0.1352], ["O", 0.0752, 0.7593, 0.888], ["O", 0.365, 0.875, 0.0319], ["O", 0.1895, 0.2079, 0.349], ["Zr", 0.6772, 0.1181, 0.977], ["Zr", 0.0772, 0.0935, 0.0822], ["O", 0.532, 0.5159, 0.2893], ["O", 0.6873, 0.8489, 0.6583], ["O", 0.7093, 0.1385, 0.3828], ["O", 0.4673, 0.2667, 0.2712], ["Zr", 0.2448, 0.2998, 0.8285], ["O", 0.706, 0.6369, 0.4575], ["O", 0.5425, 0.1726, 0.5611], ["O", 0.9812, 0.926, 0.0348], ["O", 0.271, 0.6663, 0.9769], ["O", 0.9299, 0.6931, 0.5625], ["Zr", 0.9109, 0.5691, 0.7057], ["O", 0.9645, 0.5362, 0.3447], ["Zr", 0.9144, 0.6074, 0.1675], ["Zr", 0.9772, 0.3565, 0.9803], ["O", 0.9609, 0.5371, 0.8925], ["O", 0.2911, 0.1044, 0.1442], ["O", 0.5478, 0.4005, 0.7246], ["Zr", 0.7565, 0.5937, 0.9242], ["O", 0.2537, 0.433, 0.2476], ["O", 0.8991, 0.2006, 0.0599], ["O", 0.4344, 0.436, 0.0876], ["O", 0.6402, 0.1829, 0.8211], ["O", 0.3478, 0.2416, 0.9736], ["O", 0.1049, 0.2894, 0.7061], ["O", 0.5026, 0.6857, 0.1161], ["Hf", 0.1797, 0.8225, 0.0294], ["Zr", 0.7063, 0.3188, 0.7142], ["Zr", 0.8404, 0.9075, 0.1482], ["O", 0.6054, 0.5077, 0.9689], ["O", 0.8317, 0.7154, 0.7952], ["O", 0.6954, 0.3723, 0.5277], ["O", 0.9417, 0.049, 0.229], ["O", 0.8672, 0.9503, 0.4691], ["O", 0.4259, 0.7003, 0.376], ["O", 0.9297, 0.2644, 0.3512], ["O", 0.5686, 0.7253, 0.8918], ["O", 0.7475, 0.9391, 0.9674], ["O", 0.0825, 0.7121, 0.1452], ["Zr", 0.2748, 0.0441, 0.3251], ["Hf", 0.4117, 0.481, 0.6559], ["Hf", 0.57, 0.2866, 0.4253], ["Zr", 0.1875, 0.2467, 0.541], ["O", 0.6393, 0.848, 0.4121], ["O", 0.2915, 0.5661, 0.5299], ["O", 0.9037, 0.7855, 0.277], ["O", 0.8093, 0.473, 0.0543], ["O", 0.308, 0.1222, 0.7849], ["O", 0.0105, 0.4553, 0.1398], ["Zr", 0.0899, 0.8047, 0.3055], ["Hf", 0.6168, 0.9929, 0.3156], ["O", 0.2207, 0.8941, 0.4101], ["O", 0.9128, 0.4631, 0.5612], ["Zr", 0.808, 0.2083, 0.2171], ["O", 0.6451, 0.8484, 0.1889], ["Zr", 0.7965, 0.485, 0.4203], ["Zr", 0.4209, 0.0772, 0.6492], ["O", 0.7216, 0.0524, 0.1722], ["O", 0.3266, 0.4939, 0.8247], ["O", 0.1581, 0.7436, 0.5867], ["O", 0.9418, 0.9952, 0.7789]]}, "structure_after_r2scan": {"lattice_angstrom": [[10.966, 0.281, -0.234], [0.281, 10.917, -0.321], [-0.234, -0.321, 11.206]], "sites_fractional": [["O", 0.8349, 0.1815, 0.6008], ["Hf", 0.9079, 0.1187, 0.4455], ["Zr", 0.408, 0.5507, 0.0016], ["O", 0.3404, 0.117, 0.5081], ["Zr", 0.3186, 0.7861, 0.544], ["Zr", 0.9825, 0.1661, 0.7275], ["O", 0.1659, 0.9903, 0.9689], ["O", 0.7253, 0.5912, 0.2336], ["O", 0.4392, 0.9314, 0.2847], ["O", 0.145, 0.6843, 0.3744], ["O", 0.4328, 0.3978, 0.4822], ["O", 0.466, 0.6783, 0.6663], ["O", 0.3392, 0.3004, 0.6729], ["Zr", 0.5271, 0.831, 0.0282], ["O", 0.6664, 0.2595, 0.0728], ["Zr", 0.566, 0.8185, 0.7341], ["Hf", 0.1376, 0.5778, 0.873], ["Zr", 0.0802, 0.3755, 0.2885], ["Hf", 0.341, 0.0358, 0.9605], ["Zr", 0.5808, 0.719, 0.3053], ["O", 0.8232, 0.7209, 0.0409], ["O", 0.0839, 0.203, 0.8934], ["O", 0.7133, 0.3556, 0.2893], ["O", 0.8582, 0.2722, 0.8233], ["O", 0.0946, 0.5588, 0.6997], ["Zr", 0.6314, 0.4436, 0.1403], ["Zr", 0.3277, 0.2718, 0.1629], ["O", 0.1595, 0.9353, 0.2096], ["O", 0.1442, 0.4183, 0.4643], ["Zr", 0.7943, 0.8238, 0.4993], ["O", 0.5124, 0.0303, 0.0729], ["O", 0.5018, 0.9519, 0.8672], ["O", 0.4376, 0.9203, 0.6306], ["O", 0.1641, 0.4137, 0.946], ["O", 0.7588, 0.4832, 0.7612], ["Zr", 0.9041, 0.8692, 0.8583], ["O", 0.0639, 0.1367, 0.5389], ["Zr", 0.091, 0.6043, 0.5208], ["Zr", 0.3657, 0.5315, 0.372], ["O", 0.1331, 0.2684, 0.1283], ["O", 0.0656, 0.7556, 0.8923], ["O", 0.3458, 0.8523, 0.0127], ["O", 0.1975, 0.21, 0.341], ["Zr", 0.6374, 0.0979, 0.9604], ["Zr", 0.0799, 0.0884, 0.1059], ["O", 0.5353, 0.5136, 0.3077], ["O", 0.7047, 0.8722, 0.6465], ["O", 0.7169, 0.1354, 0.3633], ["O", 0.4732, 0.1904, 0.2854], ["Zr", 0.2433, 0.2829, 0.831], ["O", 0.6983, 0.6634, 0.4538], ["O", 0.5761, 0.1896, 0.5681], ["O", 0.9692, 0.9346, 0.0295], ["O", 0.2422, 0.6459, 0.0194], ["O", 0.926, 0.7022, 0.5686], ["Zr", 0.9033, 0.568, 0.7018], ["O", 0.95, 0.5284, 0.3412], ["Zr", 0.9054, 0.6089, 0.1756], ["Zr", 0.9879, 0.3535, 0.9812], ["O", 0.961, 0.5229, 0.8856], ["O", 0.286, 0.0904, 0.144], ["O", 0.5524, 0.4082, 0.7223], ["Zr", 0.7433, 0.5867, 0.9173], ["O", 0.2612, 0.4304, 0.2563], ["O", 0.9221, 0.2071, 0.0717], ["O", 0.4392, 0.4146, 0.1065], ["O", 0.6006, 0.1684, 0.7984], ["O", 0.3512, 0.227, 0.9834], ["O", 0.1113, 0.296, 0.6959], ["O", 0.4895, 0.6753, 0.1237], ["Hf", 0.1582, 0.8186, 0.0441], ["Zr", 0.703, 0.2999, 0.7013], ["Zr", 0.8393, 0.886, 0.1432], ["O", 0.5889, 0.5067, 0.9697], ["O", 0.8156, 0.7136, 0.7967], ["O", 0.6937, 0.3872, 0.524], ["O", 0.9435, 0.0365, 0.248], ["O", 0.9324, 0.9371, 0.4616], ["O", 0.419, 0.7121, 0.3911], ["O", 0.939, 0.2647, 0.3355], ["O", 0.5899, 0.7214, 0.8922], ["O", 0.7459, 0.9483, 0.9306], ["O", 0.0398, 0.7464, 0.1599], ["Zr", 0.2949, 0.0346, 0.3302], ["Hf", 0.4109, 0.4909, 0.6636], ["Hf", 0.579, 0.2854, 0.4251], ["Zr", 0.2018, 0.255, 0.5339], ["O", 0.6506, 0.889, 0.3901], ["O", 0.2955, 0.585, 0.5357], ["O", 0.8727, 0.7848, 0.2934], ["O", 0.8089, 0.4697, 0.0523], ["O", 0.3118, 0.1017, 0.7894], ["O", 0.0257, 0.4692, 0.1359], ["Zr", 0.0636, 0.8437, 0.333], ["Hf", 0.5913, 0.0177, 0.2663], ["O", 0.2208, 0.9116, 0.429], ["O", 0.9089, 0.4685, 0.5513], ["Zr", 0.8054, 0.2047, 0.2031], ["O", 0.6461, 0.8442, 0.1729], ["Zr", 0.7829, 0.4958, 0.4155], ["Zr", 0.4464, 0.1103, 0.6623], ["O", 0.7284, 0.0465, 0.1437], ["O", 0.3262, 0.5115, 0.8266], ["O", 0.1667, 0.765, 0.6104], ["O", 0.956, 0.9907, 0.7572]]}, "run_times": ["r²SCAN and HSE06 on the channel's crystal in our DFT code (8 atoms): 52 s on 16 vCPUs (AMD EPYC).", "melt, quench and vibrations of the glass with PET-MAD, 6 runs (105 atoms): 776 to 2,480 s each on 4 vCPUs (AMD EPYC, Intel Xeon).", "r²SCAN relaxation of the glass in our DFT code, 6 runs (105 atoms): 126 to 591 s each on 16 vCPUs (AMD EPYC, Intel Xeon).", "levels of the glass in our DFT code, once with HSE06 and twice with dielectric-dependent PBE0, 6 runs (105 atoms): 230 to 538 s each on 16 vCPUs (AMD EPYC, Intel Xeon).", "melt and quench of the insulator on the channel with PET-MAD, 10 runs (250 atoms): 624 to 1,853 s each on 16 vCPUs (AMD EPYC, Intel Xeon).", "r²SCAN relaxation of the stack in our DFT code, 10 runs (250 atoms): 372 to 615 s each on 16 vCPUs (AMD EPYC, Intel Xeon)."]}